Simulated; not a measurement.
{"material": "amorphous SiO₂/largely crystalline HfO₂ with an oxide layer of 75% Ca and 25% Li", "family": "dipole layers between amorphous silica and largely crystalline hafnia", "design": {"dopant": "Ca", "codopant": "Li", "share": 25}, "added_cations_1e14_per_cm2": {"Ca": 5.44, "Li": 1.81}, "method": "Learned potentials made this structure. NEP89 quenched the two films, and PET-MAD relaxed them, and then, with every mass set to 25 u, melted the middle of the stack at 5000 K, held it at 3200 K for 4.5 ps, cooled it to 1400 K in 9 ps and then to 100 K, and relaxed it. r²SCAN at 500 eV (PAW, Γ point, dipole correction) then relaxed it for up to 12 steps, towards 0.12 eV/Å. Atoms tagged 0 stayed where the potentials put them, and those tagged 2 moved as one body. The undoped stacks' and crystalline oxides' values were calculated beforehand in the DFT code, with the same PAW files. A threshold shift is the vacuum step of a blank, which is the same stack with a layer of HfO₂, less this stack's.", "check_against_measurements": "This method missed its check: for six elements, differences between mean shifts were 0.32 V off, where 0.25 was allowed and predicting no change gives 0.44. That supports a large change's direction, and not its size. The other quantities are unchecked. No measured shift was compared for Ca. No measured shift was compared for Li.", "limits": "There is no silicon channel, gate metal or fixed charge, and the layer was put at the interface by hand. The potentials have no explicit long-range electrostatics. PET-MAD's energies favour large dipoles more than r²SCAN's do, so it probably exaggerates differences between layers. The slab's free faces can set its gap. The melt's height is fixed by an assumed volume for each oxide, which the added thickness mostly repeats.", "note": "This is one small glass. Its step scatters from glass to glass by 0.6 to 1.2 V, depending on the layer, so only the mean of many is a prediction. A state's shares are as the DFT code divides it among the atoms, and another division would give other shares.", "zero_of_the_shifts": "The blank only adds HfO₂ to HfO₂, which should shift nothing, yet its vacuum step lies 0.26 ± 0.05 V from that of the stack with no layer, for an unknown cause. So the zero of these shifts is unsure by about that much, and those from the blank were mostly more negative than the measured ones.", "threshold_shift_of_all_cells_V": {"mean": -0.834, "standard_error": 0.082, "cells": 124, "mean_from_the_stack_with_no_layer": -0.563}, "r2SCAN": {"vacuum_step_hafnia_less_silica_eV": -0.289, "slab_gap_eV": 4.247, "highest_filled_state_shares": {"O": 0.94, "Si": 0.0, "Hf": 0.03, "Ca": 0.02, "Li": 0.0}, "lowest_empty_state_shares": {"O": 0.65, "Si": 0.2, "Hf": 0.04, "Ca": 0.07, "Li": 0.04}, "threshold_shift_V": -1.552, "largest_force_left_eV_per_angstrom": 0.112, "dopants": {"Ca": {"effective_coordination_number": 5.15, "oxygen_bond_angstrom": 2.365, "share_of_its_oxygens_on_Si": 0.42, "share_of_its_oxygens_on_Hf": 0.71}, "Li": {"effective_coordination_number": 2.45, "oxygen_bond_angstrom": 1.973, "share_of_its_oxygens_on_Si": 0.5, "share_of_its_oxygens_on_Hf": 0.5}}, "Si_O_Si_bridges": 45, "oxygens_on_one_Si": 7, "O_O_bonds": 0}, "structure_from_the_learned_potentials": {"cell_angstrom": [10.5, 10.5, 28.0], "elements": "O Si O Si O O Si Si O Si O Si O O O O Si O O O O Si Si O O O Si O O O O O Si O O O O Si O O O O Si O O Si Si Si O O O Si O O Si O O O O O O Si Si O O O O O Si Si Si Si O Hf O O Hf O O O Hf Hf O O O Hf O Hf O Hf O O Hf O O O O Hf O O O O O Hf Hf O O Hf Hf O O Hf Hf O Hf O O Hf O O O O O O O O Hf O Hf O Hf O O O O O O Hf O O O Hf Hf Hf O Ca O O Ca O Ca O Li Li Ca Ca O O Ca", "tags": "001110000111110001010111100110010101011101101011111100110110000000000011112222222112121111212222121111112121222222222121111222211122121211112111111111111111111", "positions_angstrom": [[10.264, 2.8, 5.313], [2.263, 7.018, 6.858], [4.296, 5.749, 12.365], [8.805, 0.362, 11.239], [4.146, 7.671, 10.596], [3.798, 2.827, 8.102], [10.419, 5.594, 7.353], [8.931, 3.667, 5.822], [3.517, 6.931, 5.854], [4.94, 7.188, 11.94], [5.746, 2.039, 9.639], [4.157, 2.55, 9.664], [7.738, 4.287, 11.594], [4.84, 1.789, 12.639], [2.628, 7.058, 8.438], [5.298, 7.05, 7.678], [6.586, 6.3, 8.27], [8.733, 9.766, 12.371], [7.691, 7.498, 8.336], [8.81, 6.398, 10.45], [1.378, 5.684, 6.674], [0.86, 3.847, 13.558], [3.62, 9.019, 14.008], [9.206, 2.768, 9.9], [10.429, 0.319, 10.722], [4.754, 1.205, 6.161], [3.985, 2.627, 6.498], [7.77, 0.292, 9.949], [3.33, 10.089, 12.586], [5.816, 10.239, 8.132], [1.142, 0.468, 5.943], [4.989, 8.26, 13.142], [9.658, 3.0, 8.383], [3.376, 1.346, 10.446], [2.437, 2.69, 5.95], [2.265, 4.155, 12.698], [10.167, 6.987, 8.13], [7.415, 5.764, 10.981], [3.887, 3.923, 10.504], [4.128, 7.939, 15.426], [7.506, 3.908, 5.036], [1.552, 8.541, 10.475], [6.185, 0.426, 9.595], [3.308, 9.922, 7.253], [1.211, 2.506, 14.341], [5.055, 7.336, 6.091], [0.467, 9.593, 9.783], [9.048, 7.402, 9.191], [6.411, 5.607, 9.717], [8.398, 1.803, 12.002], [9.561, 8.786, 9.758], [3.128, 4.887, 11.58], [1.452, 8.335, 6.349], [1.031, 9.946, 8.35], [2.639, 7.349, 10.03], [5.397, 10.29, 10.872], [5.306, 8.948, 5.867], [2.197, 5.98, 10.787], [6.582, 6.842, 11.894], [5.923, 6.235, 5.226], [10.247, 4.506, 8.535], [1.723, 9.815, 6.928], [6.281, 4.722, 5.797], [6.855, 5.044, 7.286], [4.933, 3.802, 5.869], [8.547, 2.899, 7.205], [9.44, 5.187, 6.132], [0.447, 2.175, 7.798], [0.943, 2.064, 6.228], [4.836, 10.209, 6.826], [4.209, 0.616, 11.731], [9.007, 3.218, 11.46], [0.388, 7.575, 18.96], [0.659, 9.035, 17.574], [0.587, 6.25, 22.901], [0.582, 8.692, 22.963], [9.336, 2.304, 22.54], [2.332, 6.3, 20.942], [4.082, 6.249, 22.899], [2.334, 1.052, 20.958], [2.332, 7.546, 22.531], [4.088, 3.942, 17.395], [7.71, 7.976, 15.772], [9.333, 9.024, 21.149], [4.032, 10.402, 19.079], [5.835, 2.304, 22.54], [4.029, 2.5, 19.044], [5.783, 1.34, 18.658], [5.782, 5.209, 17.308], [2.186, 6.44, 18.872], [5.83, 6.304, 20.942], [2.615, 7.992, 17.716], [0.586, 4.887, 21.424], [2.333, 3.77, 21.143], [7.584, 8.692, 22.964], [0.584, 3.449, 22.959], [7.538, 10.302, 19.264], [9.333, 7.548, 22.533], [7.612, 2.263, 18.703], [7.841, 7.547, 18.649], [5.473, 8.052, 17.874], [5.496, 2.549, 16.99], [2.267, 2.614, 17.126], [9.321, 6.239, 18.873], [4.084, 10.139, 21.44], [0.586, 2.374, 19.149], [9.336, 6.3, 20.946], [0.6, 3.718, 17.665], [7.585, 10.14, 21.443], [5.835, 3.775, 21.145], [7.585, 1.007, 22.917], [2.334, 2.302, 22.541], [0.584, 10.139, 21.441], [9.337, 3.77, 21.141], [7.587, 4.886, 21.422], [0.587, 1.005, 22.917], [4.082, 8.69, 22.961], [9.306, 1.162, 18.73], [4.085, 1.004, 22.916], [3.957, 4.404, 15.44], [4.06, 5.466, 19.217], [2.156, 5.191, 17.336], [9.758, 2.348, 16.991], [5.835, 9.028, 21.153], [7.587, 3.449, 22.955], [5.834, 1.056, 20.958], [5.833, 7.546, 22.531], [9.318, 10.038, 17.339], [7.396, 9.107, 17.459], [10.254, 3.703, 12.303], [4.083, 4.886, 21.424], [2.333, 9.025, 21.15], [7.621, 5.118, 19.331], [9.335, 1.051, 20.96], [9.242, 7.249, 13.492], [7.582, 6.252, 22.895], [2.11, 10.446, 17.124], [2.37, 1.245, 18.797], [0.579, 5.047, 19.337], [0.621, 10.335, 19.293], [4.083, 3.447, 22.957], [9.239, 6.371, 15.226], [4.052, 9.358, 16.961], [6.001, 6.398, 18.843], [7.685, 5.166, 15.083], [5.61, 6.034, 15.248], [0.445, 5.108, 14.503], [5.89, 10.43, 17.09], [0.313, 8.562, 12.798], [0.192, 7.683, 16.135], [7.423, 8.517, 13.583], [9.573, 5.177, 17.181], [0.782, 1.571, 15.877], [6.407, 2.536, 12.095], [2.206, 6.505, 15.407], [3.58, 2.211, 14.603], [2.227, 8.186, 13.796], [3.857, 10.301, 15.048], [7.618, 3.706, 16.912]]}, "structure_after_r2SCAN": {"cell_angstrom": [10.5, 10.5, 28.0], "elements": "O Si O Si O O Si Si O Si O Si O O O O Si O O O O Si Si O O O Si O O O O O Si O O O O Si O O O O Si O O Si Si Si O O O Si O O Si O O O O O O Si Si O O O O O Si Si Si Si O Hf O O Hf O O O Hf Hf O O O Hf O Hf O Hf O O Hf O O O O Hf O O O O O Hf Hf O O Hf Hf O O Hf Hf O Hf O O Hf O O O O O O O O Hf O Hf O Hf O O O O O O Hf O O O Hf Hf Hf O Ca O O Ca O Ca O Li Li Ca Ca O O Ca", "tags": "001110000111110001010111100110010101011101101011111100110110000000000011112222222112121111212222121111112121222222222121111222211122121211112111111111111111111", "positions_angstrom": [[10.264, 2.8, 5.313], [2.263, 7.018, 6.858], [4.225, 5.661, 12.345], [8.79, 0.264, 11.255], [4.111, 7.573, 10.526], [3.798, 2.827, 8.102], [10.419, 5.594, 7.353], [8.931, 3.667, 5.822], [3.517, 6.931, 5.854], [4.876, 7.079, 11.855], [5.741, 1.984, 9.635], [4.162, 2.492, 9.653], [7.698, 4.22, 11.557], [4.792, 1.592, 12.619], [2.628, 7.058, 8.438], [5.298, 7.05, 7.678], [6.586, 6.3, 8.27], [8.715, 9.661, 12.393], [7.691, 7.498, 8.336], [8.815, 6.35, 10.406], [1.378, 5.684, 6.674], [0.747, 3.588, 13.341], [3.429, 8.757, 13.756], [9.062, 2.681, 9.812], [10.391, 0.305, 10.711], [4.754, 1.205, 6.161], [3.985, 2.627, 6.498], [7.748, 0.192, 9.974], [3.217, 9.942, 12.415], [5.816, 10.239, 8.132], [1.142, 0.468, 5.943], [4.911, 8.187, 13.019], [9.658, 3.0, 8.383], [3.363, 1.269, 10.378], [2.437, 2.69, 5.95], [2.172, 4.073, 12.63], [10.167, 6.987, 8.13], [7.438, 5.726, 10.988], [3.863, 3.845, 10.504], [3.85, 7.586, 15.135], [7.506, 3.908, 5.036], [1.527, 8.494, 10.436], [6.181, 0.383, 9.601], [3.308, 9.922, 7.253], [1.048, 2.19, 14.031], [5.055, 7.336, 6.091], [0.464, 9.575, 9.795], [9.045, 7.39, 9.188], [6.437, 5.578, 9.699], [8.331, 1.713, 11.988], [9.553, 8.772, 9.755], [3.058, 4.806, 11.535], [1.452, 8.335, 6.349], [1.031, 9.946, 8.35], [2.58, 7.299, 10.026], [5.362, 10.178, 10.813], [5.306, 8.948, 5.867], [2.148, 5.897, 10.728], [6.498, 6.771, 11.832], [5.923, 6.235, 5.226], [10.247, 4.506, 8.535], [1.723, 9.815, 6.928], [6.281, 4.722, 5.797], [6.855, 5.044, 7.286], [4.933, 3.802, 5.869], [8.547, 2.899, 7.205], [9.44, 5.187, 6.132], [0.447, 2.175, 7.798], [0.943, 2.064, 6.228], [4.836, 10.209, 6.826], [4.153, 0.477, 11.642], [8.898, 3.108, 11.363], [-0.058, 7.106, 18.408], [0.275, 8.631, 17.12], [0.189, 5.765, 22.517], [0.184, 8.207, 22.578], [8.939, 1.819, 22.156], [1.935, 5.814, 20.558], [3.685, 5.764, 22.515], [1.936, 0.567, 20.574], [1.935, 7.06, 22.147], [3.707, 3.575, 17.075], [7.413, 7.449, 15.511], [8.936, 8.539, 20.765], [3.639, 9.956, 18.694], [5.438, 1.819, 22.156], [3.654, 2.062, 18.698], [5.391, 0.913, 18.289], [5.458, 4.773, 16.94], [1.761, 6.017, 18.494], [5.433, 5.818, 20.557], [2.22, 7.575, 17.351], [0.188, 4.402, 21.04], [1.936, 3.285, 20.759], [7.187, 8.207, 22.58], [0.187, 2.964, 22.575], [7.18, 9.838, 18.907], [8.936, 7.063, 22.148], [7.225, 1.789, 18.298], [7.437, 7.088, 18.371], [5.104, 7.622, 17.568], [5.049, 2.111, 16.588], [1.912, 2.221, 16.783], [8.901, 5.76, 18.518], [3.686, 9.654, 21.056], [0.189, 1.944, 18.762], [8.939, 5.815, 20.561], [0.22, 3.294, 17.265], [7.188, 9.655, 21.058], [5.438, 3.29, 20.761], [7.188, 0.522, 22.533], [1.937, 1.817, 22.156], [0.186, 9.654, 21.057], [8.94, 3.285, 20.757], [7.19, 4.401, 21.038], [0.19, 0.52, 22.533], [3.684, 8.205, 22.576], [8.94, 0.709, 18.347], [3.688, 0.519, 22.532], [3.611, 4.108, 15.152], [3.661, 5.018, 18.81], [1.748, 4.797, 16.96], [9.4, 1.915, 16.592], [5.438, 8.543, 20.769], [7.19, 2.964, 22.571], [5.437, 0.571, 20.574], [5.436, 7.061, 22.147], [8.918, 9.6, 16.95], [7.017, 8.65, 17.187], [10.254, 3.548, 12.026], [3.686, 4.401, 21.04], [1.935, 8.54, 20.765], [7.226, 4.623, 18.941], [8.937, 0.566, 20.575], [8.834, 6.82, 13.143], [7.185, 5.767, 22.511], [1.692, 10.062, 16.754], [1.969, 0.828, 18.437], [0.176, 4.599, 18.952], [0.219, 9.883, 18.9], [3.686, 2.962, 22.572], [8.859, 5.914, 14.866], [3.692, 8.943, 16.694], [5.622, 5.943, 18.49], [7.36, 4.663, 14.642], [5.32, 5.668, 14.901], [0.174, 4.762, 14.311], [5.559, 9.994, 16.756], [0.027, 8.234, 13.023], [-0.07, 7.498, 15.456], [7.247, 8.386, 13.443], [9.189, 4.782, 16.781], [0.542, 1.165, 15.499], [6.391, 2.468, 12.461], [1.986, 6.145, 15.048], [3.385, 1.826, 14.456], [2.14, 7.842, 13.355], [3.527, 9.973, 14.869], [7.232, 3.253, 16.54]]}, "run_times": ["melt and quench of 2 cells with the learned potential PET-MAD, 64 runs (159 atoms): 1,928 to 5,851 s each on 4 vCPUs (AMD EPYC, Intel Xeon).", "r²SCAN relaxation, 124 runs (159 atoms): 124 to 1,254 s each on 16 vCPUs (AMD EPYC, Intel Xeon).", "HSE06 single point, 4 runs (159 atoms): 362 to 1,818 s each on 16 vCPUs (AMD EPYC, Intel Xeon)."]}